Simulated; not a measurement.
{"material": "amorphous SiO₂/largely crystalline HfO₂ with an oxide layer of 75% Na and 25% Ta", "family": "dipole layers between amorphous silica and largely crystalline hafnia", "design": {"dopant": "Na", "codopant": "Ta", "share": 25}, "added_cations_1e14_per_cm2": {"Na": 5.44, "Ta": 1.81}, "method": "Learned potentials made this structure. NEP89 quenched the two films, and PET-MAD relaxed them, and then, with every mass set to 25 u, melted the middle of the stack at 5000 K, held it at 3200 K for 4.5 ps, cooled it to 1400 K in 9 ps and then to 100 K, and relaxed it. r²SCAN at 500 eV (PAW, Γ point, dipole correction) then relaxed it for up to 12 steps, towards 0.12 eV/Å. Atoms tagged 0 stayed where the potentials put them, and those tagged 2 moved as one body. The undoped stacks' and crystalline oxides' values were calculated beforehand in the DFT code, with the same PAW files. A threshold shift is the vacuum step of a blank, which is the same stack with a layer of HfO₂, less this stack's.", "check_against_measurements": "This method missed its check: for six elements, differences between mean shifts were 0.32 V off, where 0.25 was allowed and predicting no change gives 0.44. That supports a large change's direction, and not its size. The other quantities are unchecked. No measured shift was compared for Na.", "limits": "There is no silicon channel, gate metal or fixed charge, and the layer was put at the interface by hand. The potentials have no explicit long-range electrostatics. PET-MAD's energies favour large dipoles more than r²SCAN's do, so it probably exaggerates differences between layers. The slab's free faces can set its gap. The melt's height is fixed by an assumed volume for each oxide, which the added thickness mostly repeats.", "note": "This is one small glass. Its step scatters from glass to glass by 0.6 to 1.2 V, depending on the layer, so only the mean of many is a prediction. A state's shares are as the DFT code divides it among the atoms, and another division would give other shares.", "zero_of_the_shifts": "The blank only adds HfO₂ to HfO₂, which should shift nothing, yet its vacuum step lies 0.26 ± 0.05 V from that of the stack with no layer, for an unknown cause. So the zero of these shifts is unsure by about that much, and those from the blank were mostly more negative than the measured ones.", "threshold_shift_of_all_cells_V": {"mean": -1.334, "standard_error": 0.088, "cells": 127, "mean_from_the_stack_with_no_layer": -1.066}, "r2SCAN": {"vacuum_step_hafnia_less_silica_eV": -0.238, "slab_gap_eV": 4.218, "highest_filled_state_shares": {"Si": 0.0, "O": 0.95, "Hf": 0.05, "Na": 0.0, "Ta": 0.0}, "lowest_empty_state_shares": {"Si": 0.01, "O": 0.36, "Hf": 0.12, "Na": 0.01, "Ta": 0.5}, "threshold_shift_V": -1.367, "largest_force_left_eV_per_angstrom": 0.08, "dopants": {"Na": {"effective_coordination_number": 4.0, "oxygen_bond_angstrom": 2.434, "share_of_its_oxygens_on_Si": 0.52, "share_of_its_oxygens_on_Hf": 0.43}, "Ta": {"effective_coordination_number": 4.85, "oxygen_bond_angstrom": 1.916, "share_of_its_oxygens_on_Si": 0.22, "share_of_its_oxygens_on_Hf": 0.67}}, "Si_O_Si_bridges": 46, "oxygens_on_one_Si": 5, "O_O_bonds": 0}, "structure_from_the_learned_potentials": {"cell_angstrom": [10.5, 10.5, 29.0], "elements": "Si Si O O Si O O Si O Si Si Si O O O O Si Si O O O O Si O O O O O Si O Si O O O O O Si O Si O Si O O O O O O O O O Si O Si Si Si Si O Si O O O O O Si Si O O O O O O Si O Hf O Hf O O O O O O O O O Hf O Hf Hf O O O O O O Hf Hf O Hf Hf O O O O O O Hf Hf O Hf Hf Hf O O Hf O Hf O O Hf O Hf O O Hf Hf O Hf O O O O O O Hf O O O O Hf O Hf O O Na O Na O O O O Na O Na Ta Na O Na Ta O", "tags": "0110000100011010001011010101101001010110101110000001011100011110110101012221211111212112122112121111211222211121222122222222121122211122112211111111111111111111", "positions_angstrom": [[4.136, 7.156, 6.593], [7.835, 9.195, 13.142], [7.624, 1.743, 11.294], [8.192, 3.64, 8.911], [0.783, 10.255, 6.245], [3.46, 0.611, 9.277], [5.888, 6.121, 8.811], [4.286, 6.457, 11.986], [10.328, 5.417, 8.189], [1.398, 2.364, 6.738], [1.23, 7.497, 6.164], [6.309, 6.744, 14.369], [8.352, 8.833, 11.618], [1.045, 3.868, 6.314], [3.542, 2.76, 10.86], [9.166, 0.664, 9.11], [3.33, 0.616, 7.669], [4.938, 7.411, 9.208], [4.993, 6.345, 13.437], [4.761, 0.127, 7.13], [5.244, 1.991, 12.687], [7.418, 5.555, 14.042], [5.347, 4.935, 7.789], [3.15, 0.483, 11.924], [4.253, 4.158, 8.698], [6.016, 6.95, 15.904], [7.31, 9.97, 7.346], [2.462, 8.977, 10.43], [9.491, 7.705, 11.383], [4.71, 5.647, 6.473], [7.911, 3.221, 10.49], [0.608, 2.029, 8.119], [0.932, 1.259, 5.609], [1.021, 0.755, 10.363], [3.703, 7.352, 8.151], [4.388, 5.011, 11.32], [5.804, 9.42, 7.414], [6.166, 3.337, 10.236], [8.611, 5.063, 12.971], [8.168, 1.87, 6.964], [10.414, 1.653, 9.568], [9.794, 10.191, 6.841], [6.852, 8.078, 13.673], [6.875, 10.461, 12.904], [2.764, 6.973, 12.262], [0.265, 6.257, 5.72], [1.03, 7.616, 7.793], [5.348, 8.243, 6.346], [2.071, 10.156, 7.263], [5.714, 8.797, 8.918], [7.937, 3.423, 7.337], [9.79, 2.77, 10.54], [8.584, 0.428, 7.588], [2.499, 0.101, 10.491], [4.649, 3.793, 10.253], [1.802, 7.716, 11.192], [6.418, 3.913, 7.161], [10.377, 4.962, 6.627], [2.784, 7.264, 5.736], [4.816, 7.471, 10.823], [0.44, 8.264, 11.86], [7.966, 4.342, 11.669], [7.425, 2.28, 13.976], [0.256, 6.779, 8.958], [3.641, 1.997, 12.319], [9.188, 6.448, 12.302], [2.973, 2.084, 7.04], [9.514, 7.458, 9.757], [0.846, 8.879, 5.393], [1.378, 6.543, 10.127], [8.918, 4.305, 6.382], [6.804, 1.564, 12.679], [3.526, 0.275, 23.542], [10.146, 7.272, 22.079], [6.012, 2.023, 21.779], [8.423, 5.492, 19.44], [6.01, 5.522, 21.786], [4.631, 7.231, 19.853], [1.881, 2.113, 17.85], [7.348, 3.697, 19.584], [2.103, 3.776, 19.806], [2.094, 7.186, 19.685], [0.76, 9.021, 21.787], [9.816, 5.363, 17.955], [0.758, 5.523, 21.792], [0.645, 7.126, 18.147], [1.537, 9.0, 18.084], [2.233, 2.023, 23.171], [5.74, 0.127, 18.248], [8.774, 3.771, 23.548], [8.735, 2.028, 21.583], [4.441, 9.004, 17.948], [9.901, 0.326, 19.958], [3.488, 2.03, 21.587], [7.288, 0.27, 19.693], [10.145, 3.772, 22.076], [3.27, 2.049, 19.491], [6.968, 8.986, 17.876], [0.66, 3.769, 18.415], [8.49, 1.974, 19.468], [6.01, 9.022, 21.784], [9.454, 9.685, 17.829], [9.869, 3.777, 19.987], [3.486, 9.02, 21.59], [3.524, 3.772, 23.545], [8.732, 5.522, 21.591], [2.232, 5.521, 23.176], [3.13, 8.964, 19.474], [2.132, 0.327, 19.698], [8.358, 9.036, 19.449], [2.232, 9.021, 23.174], [0.676, 0.41, 18.287], [8.774, 0.275, 23.538], [8.773, 7.272, 23.549], [7.481, 9.021, 23.172], [9.853, 7.359, 19.727], [10.149, 0.273, 22.07], [6.333, 3.771, 23.597], [3.483, 5.522, 21.589], [7.483, 2.023, 23.168], [3.523, 7.272, 23.544], [4.898, 0.273, 22.073], [6.335, 0.274, 23.597], [1.083, 3.771, 23.603], [3.274, 5.518, 19.452], [7.481, 5.521, 23.174], [7.112, 5.489, 17.854], [5.848, 3.809, 18.13], [1.086, 0.273, 23.597], [1.083, 7.274, 23.607], [6.333, 7.273, 23.6], [4.607, 1.994, 18.011], [4.608, 0.235, 19.94], [1.808, 5.449, 17.868], [4.895, 3.772, 22.072], [8.735, 9.018, 21.589], [4.642, 3.779, 19.907], [4.584, 5.448, 17.915], [0.761, 2.024, 21.784], [4.896, 7.27, 22.073], [7.159, 1.881, 17.774], [5.864, 7.211, 18.042], [7.318, 7.246, 19.614], [10.194, 7.728, 16.324], [4.867, 4.006, 14.182], [8.501, 0.632, 15.777], [7.203, 10.173, 10.255], [0.714, 0.102, 16.023], [2.863, 2.699, 13.502], [9.88, 2.135, 17.998], [9.144, 9.309, 14.052], [3.207, 1.433, 15.935], [9.739, 4.267, 13.736], [8.71, 5.729, 16.021], [6.915, 1.722, 15.841], [9.818, 2.155, 14.486], [5.589, 0.5, 16.022], [1.004, 3.824, 12.275], [9.729, 9.554, 15.914], [6.02, 3.417, 16.063]]}, "structure_after_r2SCAN": {"cell_angstrom": [10.5, 10.5, 29.0], "elements": "Si Si O O Si O O Si O Si Si Si O O O O Si Si O O O O Si O O O O O Si O Si O O O O O Si O Si O Si O O O O O O O O O Si O Si Si Si Si O Si O O O O O Si Si O O O O O O Si O Hf O Hf O O O O O O O O O Hf O Hf Hf O O O O O O Hf Hf O Hf Hf O O O O O O Hf Hf O Hf Hf Hf O O Hf O Hf O O Hf O Hf O O Hf Hf O Hf O O O O O O Hf O O O O Hf O Hf O O Na O Na O O O O Na O Na Ta Na O Na Ta O", "tags": "0110000100011010001011010101101001010110101110000001011100011110110101012221211111212112122112121111211222211121222122222222121122211122112211111111111111111111", "positions_angstrom": [[4.136, 7.156, 6.593], [7.626, 9.089, 13.01], [7.503, 1.79, 11.128], [8.192, 3.64, 8.911], [0.783, 10.255, 6.245], [3.46, 0.611, 9.277], [5.888, 6.121, 8.811], [4.158, 6.463, 11.948], [10.328, 5.417, 8.189], [1.398, 2.364, 6.738], [1.23, 7.497, 6.164], [6.194, 6.72, 14.201], [8.215, 8.715, 11.516], [1.045, 3.868, 6.314], [3.613, 2.705, 10.851], [9.166, 0.664, 9.11], [3.33, 0.616, 7.669], [4.938, 7.411, 9.208], [4.889, 6.132, 13.358], [4.761, 0.127, 7.13], [5.234, 1.956, 12.722], [7.454, 5.706, 13.917], [5.347, 4.935, 7.789], [3.133, 0.482, 11.932], [4.253, 4.158, 8.698], [5.915, 6.966, 15.727], [7.31, 9.97, 7.346], [2.456, 9.0, 10.387], [9.466, 7.713, 11.329], [4.71, 5.647, 6.473], [7.873, 3.297, 10.485], [0.608, 2.029, 8.119], [0.932, 1.259, 5.609], [1.023, 0.766, 10.36], [3.703, 7.352, 8.151], [4.008, 5.081, 11.179], [5.804, 9.42, 7.414], [6.152, 3.625, 10.342], [8.673, 5.11, 12.964], [8.168, 1.87, 6.964], [10.412, 1.656, 9.57], [9.794, 10.191, 6.841], [6.449, 8.088, 13.38], [6.877, 10.476, 12.736], [2.708, 7.119, 12.298], [0.265, 6.257, 5.72], [1.03, 7.616, 7.793], [5.348, 8.243, 6.346], [2.071, 10.156, 7.263], [5.714, 8.797, 8.918], [7.937, 3.423, 7.337], [9.806, 2.772, 10.539], [8.584, 0.428, 7.588], [2.498, 0.115, 10.49], [4.588, 3.861, 10.27], [1.748, 7.793, 11.185], [6.418, 3.913, 7.161], [10.377, 4.962, 6.627], [2.784, 7.264, 5.736], [4.798, 7.458, 10.82], [0.373, 8.403, 11.771], [8.08, 4.356, 11.676], [7.528, 2.289, 13.809], [0.256, 6.779, 8.958], [3.651, 1.992, 12.329], [9.35, 6.419, 12.237], [2.973, 2.084, 7.04], [9.494, 7.463, 9.702], [0.846, 8.879, 5.393], [1.355, 6.58, 10.15], [8.918, 4.305, 6.382], [6.797, 1.583, 12.576], [3.503, 0.252, 23.291], [10.123, 7.25, 21.827], [5.989, 2.001, 21.527], [8.414, 5.477, 19.202], [5.987, 5.5, 21.534], [4.605, 7.205, 19.6], [1.879, 2.076, 17.59], [7.343, 3.671, 19.338], [2.086, 3.749, 19.553], [2.076, 7.161, 19.431], [0.738, 8.998, 21.535], [9.82, 5.344, 17.734], [0.736, 5.501, 21.541], [0.639, 7.097, 17.906], [1.541, 8.989, 17.829], [2.21, 2.001, 22.919], [5.734, 0.103, 18.009], [8.752, 3.749, 23.296], [8.713, 2.006, 21.332], [4.424, 8.997, 17.703], [9.89, 0.323, 19.699], [3.466, 2.007, 21.335], [7.274, 0.259, 19.445], [10.123, 3.75, 21.824], [3.259, 2.022, 19.241], [6.96, 8.954, 17.643], [0.656, 3.746, 18.168], [8.49, 1.956, 19.213], [5.988, 8.999, 21.532], [9.438, 9.661, 17.608], [9.86, 3.734, 19.728], [3.464, 8.998, 21.339], [3.501, 3.75, 23.294], [8.71, 5.499, 21.339], [2.209, 5.499, 22.924], [3.112, 8.949, 19.226], [2.109, 0.31, 19.455], [8.335, 9.008, 19.224], [2.209, 8.998, 22.922], [0.668, 0.383, 18.04], [8.752, 0.253, 23.286], [8.75, 7.25, 23.297], [7.458, 8.998, 22.92], [9.833, 7.346, 19.478], [10.126, 0.25, 21.819], [6.311, 3.749, 23.345], [3.46, 5.499, 21.337], [7.46, 2.001, 22.916], [3.5, 7.249, 23.292], [4.876, 0.251, 21.821], [6.313, 0.252, 23.345], [1.06, 3.748, 23.351], [3.254, 5.49, 19.199], [7.458, 5.499, 22.922], [7.104, 5.483, 17.623], [5.845, 3.792, 17.903], [1.063, 0.251, 23.345], [1.06, 7.252, 23.355], [6.31, 7.25, 23.348], [4.617, 1.968, 17.785], [4.586, 0.206, 19.687], [1.812, 5.42, 17.598], [4.872, 3.75, 21.82], [8.712, 8.996, 21.337], [4.624, 3.764, 19.655], [4.562, 5.41, 17.654], [0.738, 2.002, 21.532], [4.873, 7.248, 21.821], [7.17, 1.857, 17.519], [5.846, 7.195, 17.835], [7.296, 7.224, 19.401], [10.203, 7.698, 16.119], [4.2, 4.214, 14.651], [8.436, 0.556, 15.552], [7.19, 10.193, 10.217], [0.657, 0.091, 15.742], [2.81, 2.684, 13.478], [9.867, 2.128, 17.702], [8.875, 9.0, 13.99], [3.115, 1.093, 15.667], [9.736, 4.33, 13.84], [8.77, 5.773, 15.813], [6.866, 1.715, 15.611], [9.946, 2.227, 14.772], [5.546, 0.484, 15.78], [0.876, 3.717, 12.232], [9.672, 9.509, 15.712], [5.983, 3.413, 15.842]]}, "run_times": ["melt and quench of 2 cells with the learned potential PET-MAD, 64 runs (160 atoms): 1,994 to 6,026 s each on 4 vCPUs (AMD EPYC, Intel Xeon).", "r²SCAN relaxation, 127 runs (160 atoms): 106 to 1,113 s each on 16 vCPUs (AMD EPYC, Intel Xeon).", "HSE06 single point, 4 runs (160 atoms): 590 to 739 s each on 16 vCPUs (AMD EPYC, Intel Xeon)."]}